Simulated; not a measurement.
{"formula": "ZnInGaTe2S2", "space_group": "P1", "property": "refractive index and optical absorption", "method": {"name": "r²SCAN+rVV10 by independent particles, moved to HSE06's gap, without excitons, local fields, phonons or spin–orbit coupling", "program": "dft", "known_error": "In our tests on 54 crystals with direct gaps over 1.2 eV, it missed the refractive index measured below the gap by 3% on average, while Abbe numbers were about a quarter too high, and absorption near the edge was often only half the measured."}, "notes": ["If p, d or f levels of Te form a band edge, spin–orbit coupling mixes them, which can shrink the spread between polarisations.", "The onsets share the error of HSE06's gap. In our tests on 150 semiconductors to which it gave 1 to 4 eV, HSE06 missed the measured gap by 0.3 eV on average, and was up to about 1 eV too narrow in ionic ones.", "The remaining notes are on the crystal's structure and ground state.", "The gap in r²SCAN+rVV10 is typically 20 to 30% too narrow, by our tests."], "caution": "Some of these results are doubtful; see the notes after them.", "values": {"refractive_index_at_long_wavelengths": 2.67, "electronic_permittivity": 7.15, "refractive_index_at_589_nm": 3.0, "refractive_index_at_589_nm_by_polarisation": {"at 7° from a": 2.88, "at 44° from b": 2.95, "at 26° from c": 3.15}, "birefringence_at_long_wavelengths": 0.119, "birefringence_at_589_nm": 0.271, "abbe_number": null, "onset_of_direct_absorption_at_1_per_μm_eV": 2.29, "onset_above_band_gap_eV": 0.18, "onset_of_direct_absorption_at_10_per_μm_eV": 2.83, "direct_absorption_at_589_nm_per_μm": 0, "efficiency_of_an_ideal_solar_cell_0.5_μm_thick_by_direct_absorption_percent": 16.3}, "structure": {"cell": {"a": 5.712, "b": 5.912, "c": 6.874, "alpha": 113.44, "beta": 114.57, "gamma": 89.9}, "sites": [["Zn", "1a", 0, 0, 0], ["In", "1a", 0.5074, 0.4567, 0.0169], ["Ga", "1a", 0.7213, 0.2232, 0.5088], ["Te", "1a", 0.1101, 0.6049, 0.7201], ["Te", "1a", 0.9221, 0.8673, 0.2942], ["S", "1a", 0.3679, 0.3305, 0.2645], ["S", "1a", 0.6317, 0.0983, 0.7524]], "relaxed_in": "r²SCAN+rVV10", "starting_structure": "a calculated one from the Open Quantum Materials Database"}, "ground_state": {"method": "r²SCAN+rVV10", "program": "dft", "energy_above_hull_meV_per_atom": 61, "magnetic_order": "none"}, "notes_on_the_results": {"notes": ["Every transition is moved up by 0.44 eV, which makes the least direct gap 2.15 eV, as in HSE06. The band gap in HSE06 is 2.11 eV, and without phonons nothing is absorbed between the two.", "The transition across r²SCAN+rVV10's least direct gap, at Γ, is allowed: its Kane energy 2|p|²/m is 3.13 eV, as a mean over polarisations.", "Some polarisation reaches 1 per μm at 2.16 eV, and at 2.54 eV all of them do, a spread of 0.37 eV. The first polarisation lies at 21° from c and the last at 52° from b, 80° apart.", "Up to 9 eV, the mean ε₂, smoothed, has a peak of 11 at 5.6 eV.", "The mean index rises by 0.3470 from 656 to 486 nm, for an Abbe number of 5.8, which doesn't count, since the crystal absorbs at or near those wavelengths.", "Sunlight (AM1.5G) offers 12.3 mA/cm² above the band gap of 2.11 eV, of which a film 500 nm thick on a mirror, with no reflection at its front, absorbs 9.8. With only the radiative loss of a perfect absorber with that gap, a film's efficiency would be 16.3%.", "Spin–orbit coupling, which is left out, narrows the least direct gap by 0.11 eV, and may move the onsets by as much. The absorption at 589 nm could then be much stronger."]}, "run_times": {"this_property": ["HSE06 single point with band energies (7 atoms, 4×4×4 k-mesh, bands at 5 k-points): 42 s on 16 vCPUs (AMD EPYC).", "r²SCAN+rVV10 single point with independent-particle optics, 2 runs (7 atoms, 100 k-points): 50 s (1 k-point for the optics, 14 empty bands) and 5.2 min (35 empty bands) on 4 vCPUs (AMD EPYC).", "Together these used 35 vCPU-minutes."]}}